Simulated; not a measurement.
{"formula": "Y3Tl5", "space_group": "Cmcm", "property": "Bader charges", "method": {"name": "r²SCAN, with Bader's analysis of the density", "program": "our DFT code", "known_error": "In our tests on over 100 crystals, our DFT code's and VASP's mean charges of an element differed by 0.01 e in the median, and by about 0.3 e at most, in perchlorates, where our DFT code's match a calculation with all the electrons."}, "notes": ["Sites are numbered by element in the order of the structure's list, and are given only where an element's atoms differ by 0.05 e or more.", "A Bader charge is not an oxidation state: in a salt it's usually smaller, and in an alloy it also counts how the atoms share the space.", "Our own script averages the atoms' charges, and gives any maximum of the density on a bond between two like atoms of a non-metal or metalloid to those atoms.", "Electrons between the atoms, as in an electride, count as an atom's unless the density has a maximum there.", "The values leave out spin–orbit coupling."], "structure": {"cell": {"a": 10.023, "b": 8.119, "c": 10.487}, "sites": [["Y", "4c", 0, 0.119, 0.25], ["Y", "8e", 0.2953, 0, 0], ["Tl", "4c", 0, 0.5056, 0.25], ["Tl", "8f", 0, 0.1955, 0.539], ["Tl", "8g", 0.2199, 0.7932, 0.25]], "relaxed_in": "r²SCAN", "starting_structure": "a calculated one from the Materials Project"}, "values": {"mean_charges_e": {"Y": 1.58, "Tl": -0.95}, "charges_of_unlike_sites_e": {"Tl1": -0.69, "Tl2": -1.01, "Tl3": -1.01}, "mean_basin_volumes_Å3": {"Y": 18.1, "Tl": 31.8}}, "ground_state": {"method": "r²SCAN", "program": "our DFT code", "energy_above_hull_meV_per_atom": 0, "magnetic_order": "none"}, "run_times": {"this_property": ["Our DFT code, r²SCAN single point with Bader charges (16 atoms, 216 k-points): 16 s on 16 vCPUs (AMD EPYC)."]}}